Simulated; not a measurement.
{"material": "amorphous SiO₂/largely crystalline HfO₂ with an oxide layer of 50% Nb and 50% Sn", "family": "dipole layers between amorphous silica and largely crystalline hafnia", "design": {"dopant": "Sn", "codopant": "Nb", "share": 50}, "added_cations_1e14_per_cm2": {"Nb": 3.63, "Sn": 3.63}, "method": "Learned potentials made this structure. NEP89 quenched the two films, and PET-MAD relaxed them, and then, with every mass set to 25 u, melted the middle of the stack at 5000 K, held it at 3200 K for 4.5 ps, cooled it to 1400 K in 9 ps and then to 100 K, and relaxed it. r²SCAN at 500 eV (PAW, Γ point, dipole correction) then relaxed it for up to 12 steps, towards 0.12 eV/Å. Atoms tagged 0 stayed where the potentials put them, and those tagged 2 moved as one body. The undoped stacks' and crystalline oxides' values were calculated beforehand in the DFT code, with the same PAW files. A threshold shift is the vacuum step of a blank, which is the same stack with a layer of HfO₂, less this stack's.", "check_against_measurements": "This method missed its check: for six elements, differences between mean shifts were 0.32 V off, where 0.25 was allowed and predicting no change gives 0.44. That supports a large change's direction, and not its size. The other quantities are unchecked. No measured shift was compared for Nb. No measured shift was compared for Sn.", "limits": "There is no silicon channel, gate metal or fixed charge, and the layer was put at the interface by hand. The potentials have no explicit long-range electrostatics. PET-MAD's energies favour large dipoles more than r²SCAN's do, so it probably exaggerates differences between layers. The slab's free faces can set its gap. The melt's height is fixed by an assumed volume for each oxide, which the added thickness mostly repeats.", "note": "This is one small glass. Its step scatters from glass to glass by 0.6 to 1.2 V, depending on the layer, so only the mean of many is a prediction. A state's shares are as the DFT code divides it among the atoms, and another division would give other shares.", "zero_of_the_shifts": "The blank only adds HfO₂ to HfO₂, which should shift nothing, yet its vacuum step lies 0.26 ± 0.05 V from that of the stack with no layer, for an unknown cause. So the zero of these shifts is unsure by about that much, and those from the blank were mostly more negative than the measured ones. This layer's mean shift is negative from the blank and positive from the stack with no layer, so the calculation doesn't show which way it moves a threshold.", "threshold_shift_of_all_cells_V": {"mean": -0.095, "standard_error": 0.073, "cells": 119, "mean_from_the_stack_with_no_layer": 0.182}, "left_out_of_the_mean_because": "the gap was under 0.2 eV", "r2SCAN": {"vacuum_step_hafnia_less_silica_eV": -0.468, "slab_gap_eV": 0.028, "highest_filled_state_shares": {"O": 0.95, "Si": 0.0, "Hf": 0.04, "Sn": 0.01, "Nb": 0.0}, "lowest_empty_state_shares": {"O": 0.96, "Si": 0.0, "Hf": 0.04, "Sn": 0.0, "Nb": 0.0}, "threshold_shift_V": -1.438, "largest_force_left_eV_per_angstrom": 0.075, "dopants": {"Nb": {"effective_coordination_number": 4.99, "oxygen_bond_angstrom": 1.945, "share_of_its_oxygens_on_Si": 0.25, "share_of_its_oxygens_on_Hf": 0.6}, "Sn": {"effective_coordination_number": 3.97, "oxygen_bond_angstrom": 2.032, "share_of_its_oxygens_on_Si": 0.43, "share_of_its_oxygens_on_Hf": 0.43}}, "Si_O_Si_bridges": 41, "oxygens_on_one_Si": 14, "O_O_bonds": 0}, "structure_from_the_learned_potentials": {"cell_angstrom": [10.5, 10.5, 30.0], "elements": "O O O O O Si O Si O O O O Si O Si O Si O Si O O O O Si O Si Si Si O Si O O O Si O Si Si O Si Si O O Si O O Si O Si O O O O O O O Si Si O O O O Si O O O O O O Si O O Si O Hf O O O O Hf Hf O O Hf O O Hf O O Hf O Hf O O O O O Hf O Hf O O O O O O O Hf O O O Hf Hf Hf O O Hf O Hf Hf O O O Hf Hf Hf O O O O O O Hf Hf Hf O O Hf O O O O O O Hf Sn Sn O O O O O O O O Sn O O O O O O Nb Nb Sn Nb O O O O Nb", "tags": "00010111010101100110000000010110111000000010110111001100010111111011110112222121121122112121222212112222122121122112121222111122211211121111121211111111111111111111111111", "positions_angstrom": [[1.98, 3.914, 8.216], [7.871, 2.614, 8.334], [5.545, 5.747, 6.838], [5.135, 8.012, 10.591], [4.013, 0.08, 6.258], [2.297, 2.064, 11.5], [4.046, 5.201, 11.086], [0.899, 4.613, 11.988], [9.98, 6.447, 5.456], [8.874, 0.372, 14.734], [4.756, 4.007, 8.605], [4.7, 1.826, 18.125], [0.583, 4.335, 8.945], [7.152, 9.548, 10.236], [3.924, 8.677, 11.472], [0.914, 9.46, 9.195], [7.845, 2.907, 6.719], [1.357, 0.993, 10.746], [2.064, 10.446, 9.755], [8.814, 4.104, 6.197], [8.344, 1.584, 5.883], [6.611, 7.559, 8.515], [1.002, 4.284, 5.802], [5.262, 9.753, 6.874], [1.362, 9.98, 6.681], [8.335, 0.04, 6.406], [10.143, 5.045, 6.296], [9.811, 0.38, 13.422], [5.351, 8.254, 6.25], [6.659, 4.49, 13.917], [0.889, 0.175, 13.721], [2.798, 0.661, 8.509], [9.884, 4.541, 12.57], [7.869, 0.051, 11.307], [1.362, 3.102, 12.24], [9.176, 7.733, 6.094], [5.084, 4.227, 7.036], [10.095, 8.07, 7.391], [2.203, 3.553, 6.628], [0.196, 9.522, 7.746], [6.27, 3.27, 6.468], [4.989, 9.603, 8.461], [5.844, 0.885, 18.837], [9.394, 0.018, 7.661], [8.704, 0.983, 10.252], [4.4, 3.813, 10.251], [2.123, 1.965, 6.323], [3.384, 6.148, 12.31], [9.024, 9.892, 12.299], [5.517, 3.033, 11.145], [6.756, 10.362, 6.745], [8.835, 9.25, 5.477], [2.838, 7.513, 11.599], [6.761, 0.79, 12.228], [10.26, 2.956, 9.118], [2.582, 0.539, 6.91], [6.294, 7.138, 6.967], [3.261, 9.822, 10.588], [7.734, 7.048, 6.287], [5.286, 3.63, 14.034], [8.382, 3.407, 10.916], [8.923, 3.235, 12.5], [7.768, 3.312, 13.609], [1.969, 5.49, 12.785], [3.267, 1.418, 12.627], [10.331, 5.324, 7.899], [3.11, 2.838, 10.34], [0.831, 4.999, 10.395], [8.812, 2.44, 9.637], [4.602, 1.239, 14.71], [3.7, 4.014, 6.219], [5.996, 8.753, 9.461], [1.803, 6.482, 16.136], [1.686, 7.372, 23.016], [5.183, 0.689, 24.544], [10.435, 1.002, 22.718], [5.182, 3.496, 24.482], [2.107, 9.03, 17.722], [8.686, 2.122, 23.011], [3.126, 7.696, 16.795], [0.324, 4.191, 16.262], [1.683, 0.689, 24.539], [3.345, 3.281, 20.282], [6.934, 5.438, 12.6], [5.187, 8.749, 24.49], [5.187, 7.373, 23.021], [5.134, 2.377, 20.906], [8.411, 9.865, 20.301], [3.436, 10.038, 24.116], [1.136, 0.844, 16.45], [10.437, 10.04, 24.114], [6.442, 10.431, 17.652], [3.435, 1.004, 22.724], [8.686, 5.937, 24.541], [5.181, 5.936, 24.544], [6.94, 8.781, 22.539], [2.552, 0.577, 14.859], [10.435, 6.256, 22.722], [8.735, 6.178, 19.15], [2.146, 4.894, 20.544], [1.684, 5.936, 24.537], [3.435, 6.256, 22.721], [1.682, 3.496, 24.477], [6.935, 6.257, 22.729], [6.874, 7.937, 13.593], [3.429, 3.526, 22.527], [10.433, 4.785, 24.106], [9.034, 2.267, 20.922], [10.435, 8.776, 22.536], [5.189, 4.605, 16.798], [0.046, 3.785, 20.37], [3.432, 4.786, 24.108], [5.184, 2.122, 23.015], [10.398, 2.518, 18.626], [5.166, 7.468, 20.942], [6.937, 10.039, 24.12], [8.552, 6.133, 17.003], [1.684, 2.121, 23.008], [6.716, 8.638, 20.255], [1.689, 8.747, 24.485], [8.684, 3.498, 24.48], [10.43, 3.527, 22.523], [4.764, 2.71, 16.272], [3.414, 6.482, 20.306], [0.257, 9.596, 17.383], [6.906, 7.438, 18.608], [6.934, 3.53, 22.529], [6.936, 1.007, 22.73], [8.687, 8.748, 24.493], [7.077, 1.954, 19.208], [6.766, 2.101, 16.043], [6.934, 4.787, 24.113], [6.648, 3.759, 20.327], [9.052, 1.015, 19.402], [10.453, 5.243, 19.029], [8.69, 0.69, 24.541], [10.405, 8.669, 20.398], [1.632, 2.378, 20.898], [5.573, 10.259, 19.966], [8.524, 6.88, 11.071], [10.202, 8.369, 16.025], [3.444, 8.78, 22.534], [8.672, 7.431, 20.86], [8.687, 7.375, 23.022], [7.144, 5.525, 10.462], [5.243, 1.89, 12.885], [10.016, 7.904, 18.638], [4.519, 9.305, 12.823], [9.642, 1.842, 12.702], [4.818, 4.798, 20.26], [8.974, 0.339, 17.408], [3.731, 6.823, 18.454], [3.429, 9.266, 15.271], [6.302, 9.759, 15.175], [10.344, 6.355, 16.055], [4.362, 6.642, 13.489], [7.01, 4.889, 18.578], [1.668, 7.609, 20.854], [8.507, 4.682, 20.581], [7.019, 5.42, 15.164], [9.877, 6.494, 14.128], [1.184, 2.834, 17.144], [7.495, 0.431, 16.113], [8.415, 6.908, 13.013], [5.272, 8.382, 14.401], [2.783, 2.492, 15.797], [0.285, 10.36, 19.424], [2.477, 3.357, 18.326], [5.227, 7.346, 16.119], [6.499, 5.955, 17.037]]}, "structure_after_r2SCAN": {"cell_angstrom": [10.5, 10.5, 30.0], "elements": "O O O O O Si O Si O O O O Si O Si O Si O Si O O O O Si O Si Si Si O Si O O O Si O Si Si O Si Si O O Si O O Si O Si O O O O O O O Si Si O O O O Si O O O O O O Si O O Si O Hf O O O O Hf Hf O O Hf O O Hf O O Hf O Hf O O O O O Hf O Hf O O O O O O O Hf O O O Hf Hf Hf O O Hf O Hf Hf O O O Hf Hf Hf O O O O O O Hf Hf Hf O O Hf O O O O O O Hf Sn Sn O O O O O O O O Sn O O O O O O Nb Nb Sn Nb O O O O Nb", "tags": "00010111010101100110000000010110111000000010110111001100010111111011110112222121121122112121222212112222122121122112121222111122211211121111121211111111111111111111111111", "positions_angstrom": [[1.98, 3.914, 8.216], [7.871, 2.614, 8.334], [5.545, 5.747, 6.838], [5.111, 7.991, 10.552], [4.013, 0.08, 6.258], [2.294, 2.066, 11.462], [4.066, 5.176, 11.066], [0.929, 4.602, 11.994], [9.98, 6.447, 5.456], [8.92, 0.346, 14.592], [4.756, 4.007, 8.605], [4.7, 1.822, 17.84], [0.583, 4.335, 8.945], [7.158, 9.514, 10.209], [3.895, 8.66, 11.404], [0.914, 9.46, 9.195], [7.845, 2.907, 6.719], [1.329, 1.018, 10.714], [2.043, 10.46, 9.742], [8.814, 4.104, 6.197], [8.344, 1.584, 5.883], [6.611, 7.559, 8.515], [1.002, 4.284, 5.802], [5.262, 9.753, 6.874], [1.362, 9.98, 6.681], [8.335, 0.04, 6.406], [10.143, 5.045, 6.296], [9.862, 0.338, 13.289], [5.351, 8.254, 6.25], [6.677, 4.514, 13.728], [0.937, 0.112, 13.558], [2.798, 0.661, 8.509], [9.915, 4.511, 12.568], [7.899, 0.019, 11.242], [1.415, 3.1, 12.267], [9.176, 7.733, 6.094], [5.084, 4.227, 7.036], [10.095, 8.07, 7.391], [2.203, 3.553, 6.628], [0.196, 9.522, 7.746], [6.27, 3.27, 6.468], [4.989, 9.603, 8.461], [5.854, 0.962, 18.614], [9.394, 0.018, 7.661], [8.725, 0.95, 10.191], [4.4, 3.797, 10.22], [2.123, 1.965, 6.323], [3.398, 6.137, 12.256], [9.071, 9.832, 12.193], [5.533, 2.986, 11.059], [6.756, 10.362, 6.745], [8.835, 9.25, 5.477], [2.822, 7.488, 11.547], [6.823, 0.776, 12.177], [10.26, 2.956, 9.118], [2.582, 0.539, 6.91], [6.294, 7.138, 6.967], [3.233, 9.821, 10.56], [7.734, 7.048, 6.287], [5.301, 3.653, 13.869], [8.399, 3.389, 10.882], [8.955, 3.211, 12.447], [7.774, 3.307, 13.521], [2.006, 5.481, 12.781], [3.289, 1.388, 12.549], [10.331, 5.324, 7.899], [3.103, 2.84, 10.311], [0.852, 4.981, 10.401], [8.823, 2.419, 9.614], [4.675, 1.22, 14.566], [3.7, 4.014, 6.219], [5.985, 8.743, 9.446], [1.808, 6.51, 15.888], [1.655, 7.503, 22.739], [5.152, 0.82, 24.267], [10.404, 1.134, 22.441], [5.151, 3.628, 24.205], [2.093, 9.039, 17.508], [8.655, 2.253, 22.734], [3.124, 7.729, 16.566], [0.32, 4.2, 15.975], [1.652, 0.821, 24.262], [3.32, 3.368, 20.0], [6.992, 5.439, 12.408], [5.156, 8.881, 24.213], [5.155, 7.504, 22.744], [5.118, 2.482, 20.613], [8.421, 10.004, 20.07], [3.405, 10.169, 23.838], [1.178, 0.884, 16.23], [10.406, 10.171, 23.837], [6.571, 10.432, 17.559], [3.404, 1.135, 22.447], [8.655, 6.068, 24.264], [5.15, 6.067, 24.267], [6.908, 8.912, 22.262], [2.619, 0.583, 14.643], [10.404, 6.387, 22.445], [8.709, 6.33, 18.902], [2.086, 4.988, 20.244], [1.653, 6.067, 24.26], [3.404, 6.388, 22.444], [1.651, 3.628, 24.2], [6.904, 6.388, 22.452], [6.881, 7.992, 13.329], [3.398, 3.657, 22.25], [10.402, 4.917, 23.829], [8.968, 2.45, 20.626], [10.404, 8.908, 22.259], [5.205, 4.652, 16.596], [0.078, 3.902, 20.095], [3.4, 4.917, 23.831], [5.153, 2.253, 22.738], [10.43, 2.615, 18.378], [5.14, 7.602, 20.656], [6.906, 10.17, 23.843], [8.552, 6.184, 16.772], [1.653, 2.252, 22.731], [6.713, 8.786, 19.994], [1.657, 8.879, 24.208], [8.653, 3.629, 24.203], [10.399, 3.658, 22.246], [4.775, 2.758, 16.033], [3.391, 6.589, 20.074], [0.274, 9.669, 17.154], [6.914, 7.508, 18.387], [6.902, 3.662, 22.252], [6.904, 1.138, 22.453], [8.656, 8.88, 24.216], [7.066, 2.063, 18.953], [6.787, 2.124, 15.876], [6.902, 4.918, 23.836], [6.674, 3.838, 20.082], [9.055, 1.135, 19.124], [10.428, 5.32, 18.69], [8.659, 0.822, 24.264], [10.389, 8.813, 20.16], [1.616, 2.48, 20.621], [5.526, 10.395, 19.788], [8.619, 6.843, 10.856], [10.167, 8.35, 15.866], [3.413, 8.911, 22.257], [8.631, 7.57, 20.602], [8.655, 7.507, 22.744], [7.254, 5.473, 10.265], [5.285, 1.878, 12.755], [9.987, 8.007, 18.418], [4.5, 9.339, 12.728], [9.678, 1.814, 12.604], [4.813, 4.878, 20.031], [9.034, 0.44, 17.181], [3.726, 6.842, 18.222], [3.468, 9.273, 15.11], [6.349, 9.738, 15.053], [10.356, 6.328, 15.82], [4.394, 6.664, 13.411], [7.022, 4.98, 18.386], [1.649, 7.717, 20.585], [8.549, 4.863, 20.356], [7.015, 5.482, 14.953], [9.915, 6.637, 13.904], [1.216, 2.861, 16.863], [7.511, 0.457, 15.923], [8.433, 6.97, 12.776], [5.308, 8.386, 14.226], [2.802, 2.54, 15.533], [0.292, 10.47, 19.166], [2.504, 3.412, 18.054], [5.252, 7.378, 15.962], [6.483, 6.003, 16.792]]}, "run_times": ["melt and quench of 2 cells with the learned potential PET-MAD, 64 runs (170 atoms): 2,131 to 8,545 s each on 4 vCPUs (AMD EPYC, Intel Xeon).", "r²SCAN relaxation, 128 runs (170 atoms): 104 to 881 s each on 16 vCPUs (AMD EPYC, Intel Xeon).", "HSE06 single point, 3 runs (170 atoms): 659 to 1,040 s each on 16 vCPUs (AMD EPYC, Intel Xeon)."]}